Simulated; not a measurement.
{"formula": "IrSbSe", "space_group": "P2_13", "property": "point defect", "of": {"defect": "Br on Se's site"}, "method": {"name": "HSE06 supercell at one k-point, with the atoms held where r²SCAN left them after a search in PBEsol, and corrected for its size", "program": "VASP 6.6.1, with our DFT code for the band gap and the permittivities, and pydefect 0.10.1 for the correction", "known_error": "Twenty donors' levels were 0.13 eV from measured ones on average, but the eight deeper than 0.1 eV were 0.3 off and the worst 1.2."}, "notes": ["Charges from +1 to −1 were calculated, in a supercell of 48 atoms whose images lie 10.8 Å apart. There, at one mean-value k-point, away from Γ, VASP relaxed eight defect structures with PBEsol, and then, with r²SCAN, the best at each charge that the defect held. A relaxation stops, often at its first step in the second functional, once it is predicted to gain under 4 meV more in the first or 8 meV in the second, and that gain is counted. One that runs out of steps may have up to 50 meV left. The size correction (after Kumagai and Oba) uses a static permittivity of 20.", "Only the nearest neighbours are listed, so longer bonds may be left out.", "A shallow level's depth isn't the hybrid's own, since the model takes its mass and permittivity from the study in r²SCAN.", "The remaining notes are on the crystal's structure and ground state.", "The gap in r²SCAN is typically 20 to 30% too narrow, by our tests."], "caution": "Some of these results are doubtful; see the notes after them.", "values": {"host_band_gap_eV": 1.91, "stable_charges": [1, 0], "further_charges_may_be_stable": true, "transition_levels": [{"charges": "+1/0", "above_valence_band_eV": 1.87, "below_conduction_band_eV": 0.04, "kind": "shallow donor"}]}, "structure": {"cell": {"a": 6.229}, "sites": [["Ir", "4a", 0.254, 0.254, 0.254], ["Sb", "4a", 0.626, 0.626, 0.626], ["Se", "4a", 0.8703, 0.8703, 0.8703]], "relaxed_in": "r²SCAN", "starting_structure": "a calculated one from the Materials Project"}, "ground_state": {"method": "r²SCAN", "program": "our DFT code", "energy_above_hull_meV_per_atom": 0, "magnetic_order": "none"}, "notes_on_the_results": {"notes": ["VASP then ran HSE06 on two of the defect's structures and on the perfect cell, with the atoms held. Those are the states that were stable in r²SCAN or might become so, and the hybrid hasn't tested any other charge. The valence-band top is the perfect cell's highest level, moved by r²SCAN's step from its k-point to the true top, and the gap of 1.9 eV is HSE06's by our DFT code. These values leave out spin–orbit coupling, which narrows the ground state's gap by 0.07 eV.", "As the Fermi level rises through the gap, the defect's charge goes from +1 to 0. (+1/0) is shallow: no deeper state of its electron was found, and a hydrogen-like model with a calculated band mass of 1.2 free-electron masses binds it by roughly 0.04 eV. No negative state was found to be stable in the gap.", "Counting from the valence-band top, the study from r²SCAN's energies, in the same gap, has (+1/0) shallow, about 0.04 eV from the conduction-band bottom by a hydrogen-like model.", "At a charge of +1, it has 3 Ir at 2.62 Å and 1 Sb at 2.77 Å, where Se had 3 Ir at 2.57 Å and 1 Sb at 2.64 Å.", "In HSE06 some of the charge is in a band at a charge of 0, so that state is left out.", "This method can miss carriers that trap themselves on low-spin Co in its oxides, so it may miss one on Ir here, and a shallow level may in truth be deep. At a charge of −1 the extra electrons spread widely from each of the search's usual starting structures that settled in PBEsol, whose conduction band lies too low. A DX centre isn't ruled out.", "These further numbers aren't settled. A state at a charge of 0 isn't counted, since some of the charge is in a band. If it is counted, then by HSE06's own states, at +1 and 0, (+1/0) lies 0.17 eV below the conduction-band bottom. The energy of so spread an electron depends on the cell. At its one k-point, the perfect crystal's lowest empty level lies 0.17 eV above the conduction-band bottom, and the electron gains up to 0.14 eV by exchange with itself.", "Another form of this crystal is 2 meV per atom lower, so this one may be unstable to a distortion that this supercell can't hold."]}, "run_times": {"this_property": ["Our DFT code, r²SCAN single point (12 atoms, 54 k-points): 10 s on 4 vCPUs (AMD EPYC).", "Our DFT code, HSE06 single point with band energies (12 atoms, 54 k-points, bands at 4 k-points): 95 s on 16 vCPUs (AMD EPYC).", "Our DFT code, r²SCAN single point with band energies (12 atoms, 5×5×5 k-mesh, bands at 4 k-points): 13 s on 4 vCPUs (AMD EPYC).", "Our DFT code, r²SCAN DFPT Γ-point phonons, permittivity and Born charges with their ground state (12 atoms, 54 k-points, further k-points of its own for the field's response): 41 s on 16 vCPUs (AMD EPYC).", "pydefect, finite-size charge corrections, 9 runs: 2 to 3 s each on 4 vCPUs, summing to 19 s.", "Its runs, timed or not, include those on the perfect crystal, and the semilocal search for the defect's structures."]}}